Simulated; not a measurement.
{"formula": "Li3Pu3TaS8", "space_group": "R-3m", "property": "Bader charges", "method": {"name": "r²SCAN, with Bader's analysis of the density", "program": "our DFT code", "known_error": "In our tests on over 100 crystals, our DFT code's and VASP's mean charges of an element differed by 0.01 e in the median, and by about 0.3 e at most, in perchlorates, where our DFT code's match a calculation with all the electrons."}, "notes": ["Sites are numbered by element in the order of the structure's list, and are given only where an element's atoms differ by 0.05 e or more.", "A Bader charge is not an oxidation state: in a salt it's usually smaller, and in an alloy it also counts how the atoms share the space.", "Our own script averages the atoms' charges, and gives any maximum of the density on a bond between two like atoms of a non-metal or metalloid to those atoms.", "Electrons between the atoms, as in an electride, count as an atom's unless the density has a maximum there.", "The values leave out spin–orbit coupling.", "The remaining notes are on the crystal's structure and ground state.", "A partly filled 5f shell has several states in r²SCAN, and a calculation can end in one that is up to 0.1 eV per atom above the lowest, with another gap and another ranking of the magnetic orders.", "r²SCAN puts the filled 5f levels of plutonium too high and the empty ones too low, which can close a gap, and then makes its magnetic order unreliable.", "r²SCAN can give a metal moments that are too large, or that the real one lacks, and can choose the wrong order."], "caution": "The crystal's structure or ground state is in some doubt; see the notes after the results.", "values": {"mean_charges_e": {"Li": 0.91, "Pu": 1.76, "Ta": 2.12, "S": -1.27}, "charges_of_unlike_sites_e": {"S1": -1.35, "S2": -1.24}, "mean_basin_volumes_Å3": {"Li": 3.9, "Pu": 20.5, "Ta": 12.7, "S": 30.0}}, "structure": {"cell": {"a": 7.865, "c": 18.339}, "sites": [["Li", "9d", 0.5, 0, 0.5], ["Pu", "9e", 0.5, 0, 0], ["Ta", "3a", 0, 0, 0], ["S", "6c", 0, 0, 0.2467], ["S", "18h", 0.1495, 0.8505, 0.0787]], "relaxed_in": "r²SCAN", "starting_structure": "a calculated one from the Alexandria database"}, "ground_state": {"method": "r²SCAN", "program": "our DFT code", "energy_above_hull_meV_per_atom": 62, "magnetic_order": "ferromagnetic", "kind_of_order_is_decided_in_this_method": false}, "notes_on_the_results": {"notes": ["The remaining notes are on the crystal's structure and ground state.", "The ground state's moments on plutonium are the spins alone, without the orbital moments that spin–orbit coupling brings. The real moments on plutonium, and their order, may be quite different, or they may vanish.", "The magnetic order is undecided, since the lowest states are too close to rank with confidence.", "The Ta ions lie on a symmetry axis and, by a rough count from the net moment, may have their d level partly filled. Uniform strains that split it led to no clearly lower state, but no run started from a Jahn–Teller distortion that alternates from ion to ion. So r²SCAN could have missed a gap that needs such a distortion, or an order of the orbitals or charges.", "Spin–orbit coupling takes the ground state's density of states at the Fermi level from 0.48 to 0.35 per eV per atom."]}, "run_times": {"this_property": ["Our DFT code, r²SCAN single point with Bader charges (15 atoms, 400 k-points, spin-polarised): 70 s on 16 vCPUs (Intel Xeon)."]}}